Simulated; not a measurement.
{"formula": "Sr2Pt3ZnAs4", "space_group": "P-4m2", "property": "electric field gradients and quadrupole couplings", "method": {"name": "r²SCAN", "program": "dft", "known_error": "In our tests on 74 crystals, 83 quadrupole couplings of various elements lay typically 10% from the measured ones, and within 25% four times in five, though small ones can be far off."}, "notes": ["The gradients are for atoms at rest. Vzz is the tensor's principal value of largest size. A coupling is the size of eQVzz/h, for the isotope's tabulated quadrupole moment Q (Stone, IAEA, INDC(NDS)-0833, 2021). A site's number counts its element's sites in the structure's order.", "Spin–orbit coupling is left out, which can move the gradients at and beside Pt. In our tests it moved some heavy elements' by next to nothing, and Bi's in Bi₂Se₃ by over half."], "caution": "Some of these results are doubtful; see the notes after them.", "values": {"sites": {"Sr": {"Vzz_1e21_V_per_m2": -1.22, "asymmetry": 0.14, "isotope": "87Sr", "quadrupole_coupling_size_MHz": 8.97, "highest_NQR_line_MHz": 1.49}, "Pt1": {"Vzz_1e21_V_per_m2": null}, "Pt2": {"Vzz_1e21_V_per_m2": null}, "Zn": {"Vzz_1e21_V_per_m2": -0.8, "asymmetry": 0.0, "isotope": "67Zn", "quadrupole_coupling_size_MHz": 2.36, "highest_NQR_line_MHz": 0.707}, "As1": {"Vzz_1e21_V_per_m2": -8.95, "asymmetry": 0.0, "Vzz_axis": "along c", "isotope": "75As", "quadrupole_coupling_size_MHz": 67.3, "highest_NQR_line_MHz": 33.7}, "As2": {"Vzz_1e21_V_per_m2": -9.45, "asymmetry": 0.0, "Vzz_axis": "along c", "isotope": "75As", "quadrupole_coupling_size_MHz": 71.0, "highest_NQR_line_MHz": 35.5}, "As3": {"Vzz_1e21_V_per_m2": 0.58, "asymmetry": 0.49, "Vzz_axis": "at right angles to c", "isotope": "75As", "quadrupole_coupling_size_MHz": 4.39, "highest_NQR_line_MHz": 2.28}}}, "structure": {"cell": {"a": 4.443, "c": 10.194}, "sites": [["Sr", "2g", 0, 0.5, 0.2551], ["Pt", "1a", 0, 0, 0], ["Pt", "2g", 0, 0.5, 0.6173], ["Zn", "1b", 0.5, 0.5, 0], ["As", "1c", 0.5, 0.5, 0.5], ["As", "1d", 0, 0, 0.5], ["As", "2g", 0, 0.5, 0.8638]], "relaxed_in": "r²SCAN", "starting_structure": "a calculated one from the Alexandria database"}, "ground_state": {"method": "r²SCAN", "program": "dft", "energy_above_hull_meV_per_atom": 106, "magnetic_order": "none"}, "notes_on_the_results": {"notes": ["In 10²¹ V/m², Vzz comes out as −4.45 (asymmetry 0.00) at Pt1 and −7.36 (asymmetry 0.39) at Pt2. That isn't given as a value, since it's what is left of large parts that cancel, on which our codes have disagreed.", "At As3, a coarser mesh of k-points changes the gradient by 21%.", "By Löwdin's projections, As1's p orbital along the axis of Vzz holds 1.27 electrons, and the two across it 1.10 each on average; As2's p orbital along the axis of Vzz holds 1.27 electrons, and the two across it 1.10 each on average; As3's p orbital along the axis of Vzz holds 1.27 electrons, and the two across it 1.31 each on average. These counts move charge from anions to cations, so they compare only between sites with like neighbours, and to about 0.03 electron. In our tests an imbalance of under 0.2 electron followed the gradient poorly.", "At Sr and Zn, a coarser mesh of k-points may change the gradient by up to a quarter, or by 0.04 × 10²¹ V/m² where it is small."]}, "run_times": {"this_property": ["r²SCAN single point with electric field gradients, 2 runs (10 atoms): 17 s (968 k-points) and 27 s (1,960 k-points) on 16 vCPUs (AMD EPYC).", "r²SCAN single point (10 atoms, 432 k-points): 39 s on 4 vCPUs (AMD EPYC).", "Together these used 14 vCPU-minutes."]}}